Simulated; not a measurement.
{"material": "amorphous Hf₆₀Ti₄₀ oxide", "nominal_atomic_percent": {"Hf": 20.0, "O": 66.67, "Ti": 13.33}, "how_its_cells_were_made": "The learned potential PET-MAD-S 1.6 cooled 6 melts of about 100 atoms (starting temperature 4100 to 4400 K) at 89 to 97 K/ps, with its pressure corrected to DFT's, to 45% of their starting temperature, and then to 300 K in a few ps. VASP, in r²SCAN+rVV10 without spin, then relaxed each glass's atoms and volume at 0 K. Springs kept the hot anions from pairing. So fast a quench leaves more disorder than a real glass has, and the composition may really crystallise or unmix.", "cells": 6, "density": {"method": "The volume that VASP's r²SCAN+rVV10 gave after the learned potential's quench.", "known_error": "It was 4% from the measured density (root mean square) in 45 oxide glasses and dense films.", "g_per_cm3": 7.34}, "thermal_conductivity": {"method": "Calculated by the harmonic theory of Allen and Feldman, in r²SCAN+rVV10 without spin, by our plane-wave PAW DFT code. That relaxed each cell's atoms again at its volume, to 0.003 eV/Å, and found its force constants by perturbation theory, at 500 eV and Γ. They were interpolated to 4×4×4 wavevectors, with the long-ranged forces of the Born charges. A mode's diffusivity sums its couplings to the others by the heat flux, and we gave that sum's delta function a Gaussian's standard deviation of 1.1 to 1.2 meV, which is four spacings of the lower half of the modes. The modes have Bose–Einstein statistics, and the structure is frozen at every temperature. Anharmonicity, the long free paths of sound waves, any electrons' heat and a film's interfaces are left out.", "known_error": "It usually reads low, and it failed its check on films. For about 55 bulk oxide glasses at room temperature, it gave a median 0.8 of the measured value, and 0.65 to 1.1 for eight in ten. About a quarter of those were measured as diffusivities, which we multiplied by our own heat capacities. For 19 oxide and nitride films the median was 0.8 too, but that range was 0.5 to 1.6, and it predicted the changes between one laboratory's films no better than assuming none. In–Zn and In–Ga–Zn oxides read 0.45 to 0.75, and no oxide of Hf or Zr could be checked. Other temperatures are nearly unchecked, and the cold values can be much lower still, as Si₃N₄'s was at 100 K.", "numerical_tests": "In tests on three to fourteen oxide cells each, other k-points, a higher cutoff or HSE06 moved the value at 300 K by under 2%. Twice the atoms moved Al₂O₃'s by 2%, and SiO₂'s by −1 ± 8%. VASP's force constants, with our own sum, agreed within 3% in two cells.", "at_300_k_w_per_m_k": 0.886, "its_standard_error_over_the_cells": 0.02, "by_cell_at_300_k_w_per_m_k": {"1": 0.85, "2": 0.841, "3": 0.911, "4": 0.879, "5": 0.949, "6": 0.885}, "thermal_diffusivity_at_300_k_mm2_per_s": 0.343, "by_temperature_w_per_m_k": {"100 K": 0.4, "150 K": 0.576, "200 K": 0.712, "250 K": 0.813, "300 K": 0.886, "400 K": 0.978, "500 K": 1.03, "600 K": 1.06}}, "minimum_thermal_conductivity": {"method": "Cahill and Pohl's formula, for comparison, with the speeds of sound from Voigt's averages of VASP's r²SCAN+rVV10 elastic constants. For those a learned potential proposed how the ions follow a strain.", "known_error": "For about 75 oxides and nitrides, the value at 300 K was a median 1.0 times the measured one, and 0.7 to 1.6 for eight in ten. Such cells' Young's moduli average about a fifth under the measured ones, so the speeds are probably a tenth low.", "longitudinal_and_transverse_speeds_km_per_s": [5.18, 2.66], "at_300_k_w_per_m_k": 0.99, "at_high_temperature_w_per_m_k": 1.1}, "thermodynamics": {"method": "Our harmonic sums over the same r²SCAN+rVV10 modes of our DFT code, at constant volume.", "known_error": "They weren't checked against measurements. They leave out anharmonicity, expansion, the glass transition and the configurational entropy.", "heat_capacity_j_per_g_k": {"100 K": 0.138, "150 K": 0.213, "200 K": 0.273, "250 K": 0.318, "300 K": 0.351, "400 K": 0.394, "500 K": 0.419, "600 K": 0.434}, "vibrational_entropy_at_300_k_j_per_k_and_mole_of_atoms": 19.0, "zero_point_energy_mev_per_atom": 70.8}, "vibrations": {"method": "Our sums over the same harmonic r²SCAN+rVV10 modes and Allen–Feldman diffusivities of our DFT code, with the cells pooled. A participation ratio is 1 where all atoms share a mode's energy equally.", "known_error": "They weren't checked against measurements. In four cells of various glasses, VASP's wavenumbers agreed within about 5 cm⁻¹ (root mean square). So small a cell describes the lowest band poorly, and overstates a localised mode's participation ratio.", "columns": ["per cent of the modes", "their mean diffusivity in mm²/s", "per cent of the conductivity at 300 K", "their mean participation ratio at Γ", "per cent of the infrared intensity at Γ, by the Born charges of every cell"], "by_wavenumber_per_cm": {"0 to 50": [1.6, 0.864, 5.3, 0.15, 0.1], "50 to 100": [6.8, 0.473, 12.5, 0.21, 0.6], "100 to 150": [8.7, 0.376, 12.4, 0.25, 1.4], "150 to 200": [8.2, 0.342, 10.3, 0.35, 3.2], "200 to 250": [7.7, 0.295, 8.1, 0.4, 6.6], "250 to 300": [8.0, 0.32, 8.7, 0.42, 9.6], "300 to 350": [7.8, 0.32, 8.1, 0.41, 11.1], "350 to 400": [7.5, 0.32, 7.2, 0.4, 10.6], "400 to 450": [7.5, 0.322, 6.8, 0.39, 13.1], "450 to 500": [6.8, 0.303, 5.4, 0.35, 9.5], "500 to 550": [6.0, 0.275, 3.9, 0.32, 8.0], "550 to 600": [5.4, 0.281, 3.3, 0.3, 7.3], "600 to 650": [4.5, 0.296, 2.6, 0.31, 6.3], "650 to 700": [3.3, 0.297, 1.7, 0.3, 4.2], "700 to 750": [3.1, 0.322, 1.6, 0.28, 2.9], "750 to 800": [3.0, 0.292, 1.2, 0.23, 2.2], "800 to 850": [2.4, 0.221, 0.6, 0.15, 1.4], "850 to 900": [1.2, 0.14, 0.2, 0.09, 1.2], "900 to 950": [0.4, 0.105, 0.0, 0.03, 0.8]}}, "dielectric_response": {"method": "Perturbation theory in r²SCAN+rVV10 by our DFT code, on a shifted 2×2×2 mesh, with the ions' part from the harmonic modes at Γ. One soft mode can dominate that part in a cell, so these are medians over every cell.", "known_error": "These weren't themselves checked against measurements. In 356 oxide cells both constants were a median 2% above those of a method in VASP, whose static constant erred by about 25% against measured oxides. That one was 1.6 to 1.8 times too high for five of nine films with much La or Zr, and only 0.4 to 0.6 of the four highest measured constants, those of Nb₂O₅, SrTa₂O₆, LaLuO₃ and a bismuth borate.", "electronic_dielectric_constant": 4.8, "static_dielectric_constant": 22.4, "mean_born_charges_e": {"Hf": 5.23, "O": -2.54, "Ti": 4.86}}, "run_times": ["r²SCAN+rVV10 relaxation, perturbation theory with a field and Allen–Feldman sums in our DFT code, 6 runs (99 to 102 atoms): 652 to 848 s each on 16 vCPUs (AMD EPYC)."]}